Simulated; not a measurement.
{"formula": "SrSbF5", "space_group": "Pbcm", "property": "electric field gradients and quadrupole couplings", "method": {"name": "r²SCAN", "program": "dft", "known_error": "In our tests on 74 crystals, 83 quadrupole couplings of various elements lay typically 10% from the measured ones, and within 25% four times in five, though small ones can be far off."}, "notes": ["The gradients are for atoms at rest. Vzz is the tensor's principal value of largest size. A coupling is the size of eQVzz/h, for the isotope's tabulated quadrupole moment Q (Stone, IAEA, INDC(NDS)-0833, 2021). A site's number counts its element's sites in the structure's order.", "Spin–orbit coupling is left out, which can move the gradients at and beside Sb. In our tests it moved some heavy elements' by next to nothing, and Bi's in Bi₂Se₃ by over half.", "The remaining notes are on the crystal's structure and ground state.", "The gap of a halide in r²SCAN is typically 25 to 35% too narrow, by our tests."], "caution": "The crystal's structure or ground state is in some doubt; see the notes after the results.", "values": {"sites": {"Sr": {"Vzz_1e21_V_per_m2": 1.38, "asymmetry": 0.08, "isotope": "87Sr", "quadrupole_coupling_size_MHz": 10.2, "highest_NQR_line_MHz": 1.7}, "Sb": {"Vzz_1e21_V_per_m2": -31.8, "asymmetry": 0.21, "Vzz_axis": "towards a neighbouring F", "isotope": "121Sb", "quadrupole_coupling_size_MHz": 417, "highest_NQR_line_MHz": 124}, "F1": {"Vzz_1e21_V_per_m2": 11.8, "asymmetry": 0.24}, "F2": {"Vzz_1e21_V_per_m2": 7.44, "asymmetry": 0.2}, "F3": {"Vzz_1e21_V_per_m2": 7.38, "asymmetry": 0.18}}}, "structure": {"cell": {"a": 4.403, "b": 8.801, "c": 11.179}, "sites": [["Sr", "4c", 0.013, 0.25, 0], ["Sb", "4d", 0.3922, 0.0541, 0.25], ["F", "4d", 0.0764, 0.2146, 0.25], ["F", "8e", 0.0897, 0.5117, 0.6129], ["F", "8e", 0.4743, 0.703, 0.1119]], "relaxed_in": "r²SCAN", "starting_structure": "a measured one from the Crystallography Open Database"}, "ground_state": {"method": "r²SCAN", "program": "dft", "energy_above_hull_meV_per_atom": 0, "magnetic_order": "none"}, "notes_on_the_results": {"notes": ["By Löwdin's projections, Sb's p orbital along the axis of Vzz holds 0.67 electrons, and the two across it 0.42 each on average. These counts move charge from anions to cations, so they compare only between sites with like neighbours, and to about 0.03 electron. In our tests such counts followed large changes of a gradient, but not always those of about 10%.", "The remaining notes are on the crystal's structure and ground state.", "Learned potentials relaxed some other structures of this formula and put them higher, and DFT didn't calculate them, so one may still be lower."]}, "run_times": {"this_property": ["r²SCAN single point with electric field gradients (28 atoms, 108 k-points): 12 s on 16 vCPUs (AMD EPYC).", "r²SCAN single point (28 atoms, 108 k-points): 18 s on 16 vCPUs (AMD EPYC).", "Together these used 8.0 vCPU-minutes."]}}